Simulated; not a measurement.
{"formula": "KBa2PuO6", "space_group": "P2_1/c", "property": "refractive index and optical absorption", "method": {"name": "r²SCAN by independent particles, moved to HSE06's gap, without excitons, local fields, phonons or spin–orbit coupling", "program": "dft", "known_error": "We have no test on magnets, and in our tests on 54 other crystals with direct gaps over 1.2 eV, it missed the refractive index measured below the gap by 3% on average."}, "notes": ["In a magnet one shift for all transitions is crude, and those within an ion's own shell, which colour many such crystals, are missing. With Pu, spin–orbit coupling could lower the edge by anything from almost nothing to about 1.2 eV, and no value from this spectrum is corrected for that. If p, d or f levels of Pu form a band edge, spin–orbit coupling mixes them, which can brighten a weak or forbidden transition, though not one that parity forbids. r²SCAN misplaces the f levels of Pu, so the transitions from or to them are unreliable.", "Spin–orbit coupling, which is left out, splits a partly filled f shell, and may change the gap and this spectrum markedly.", "The onsets share the error of HSE06's gap. We have no test on such magnets, and in our tests on four magnetic dioxides of actinides HSE06 missed the measured gap by 0.3 eV on average.", "Coordinates of k are in the reciprocal axes of the conventional cell.", "The remaining notes are on the crystal's structure and ground state.", "A partly filled 5f shell has several states in r²SCAN, and a calculation can end in one that is up to 0.1 eV per atom above the lowest, with another gap and another ranking of the magnetic orders.", "r²SCAN puts the filled 5f levels of plutonium too high and the empty ones too low, so the real gap may be much wider than r²SCAN's, as it was by 1.5 to 2 eV in our tests of three dioxides.", "With spin–orbit coupling a gap in r²SCAN is usually too narrow, so it needn't be nearer the real one than the gap without.", "r²SCAN can choose the wrong magnetic order, or give one to a crystal that really has none."], "caution": "The crystal's structure or ground state is in some doubt; see the notes after the results.", "values": {"refractive_index_at_long_wavelengths": 2.02, "electronic_permittivity": 4.07, "refractive_index_at_589_nm": 2.1, "refractive_index_at_589_nm_by_polarisation": {"at 11° from c": 2.08, "along b": 2.1, "at 24° from a": 2.11}, "birefringence_at_long_wavelengths": 0.022, "birefringence_at_589_nm": 0.022, "abbe_number": 16, "onset_of_direct_absorption_at_1_per_μm_eV": 3.52, "onset_above_band_gap_eV": 0.04, "onset_of_direct_absorption_at_10_per_μm_eV": 3.62, "direct_absorption_at_589_nm_per_μm": 0, "efficiency_of_an_ideal_solar_cell_0.5_μm_thick_by_direct_absorption_percent": 1.2}, "structure": {"cell": {"a": 6.22, "b": 6.435, "c": 10.776, "beta": 125}, "sites": [["K", "2a", 0, 0, 0], ["Ba", "4e", 0.2336, 0.0462, 0.7457], ["Pu", "2d", 0.5, 0, 0.5], ["O", "4e", 0.1994, 0.1715, 0.4597], ["O", "4e", 0.266, 0.7476, 0.4318], ["O", "4e", 0.3891, 0.0513, 0.2877]], "relaxed_in": "r²SCAN", "starting_structure": "a calculated one from the Alexandria database"}, "ground_state": {"method": "r²SCAN", "program": "dft", "energy_above_hull_meV_per_atom": 0, "magnetic_order": "ferromagnetic", "kind_of_order_is_decided_in_this_method": false}, "notes_on_the_results": {"notes": ["Every transition is moved up by 1.11 eV, which makes the least direct gap 3.51 eV, as in HSE06. The band gap in HSE06 is 3.49 eV, and without phonons nothing is absorbed between the two.", "The transition across r²SCAN's least direct gap, at the zone-boundary point k = (0, 0.5, 0), is forbidden or nearly so: its Kane energy 2|p|²/m is under 0.01 eV. The first transition at that point whose mean Kane energy is 1 eV or more lies 2.42 eV higher.", "The polarisations' onsets lie close together: their spread, from where one reaches 1 per μm to where all do, is 0.03 eV.", "Up to 11 eV, the mean ε₂, smoothed by 0.1 eV, has 5 peaks, of which the lowest in energy and the most prominent are 4.0 at 4.1 eV, 6.2 at 6.2 eV, 5.5 at 7.1 eV and 4.2 at 8.1 eV.", "The remaining notes are on the crystal's structure and ground state.", "The ground state's moments on plutonium are the spins alone, without the orbital moments that spin–orbit coupling brings. The real moments on plutonium, and their order, may be quite different, or they may vanish.", "The magnetic order is undecided, since the lowest states are too close to rank with confidence.", "The gap depends on the order: in r²SCAN and on the same k-points, another state, with opposed spins and no net moment, has a gap that is 0.05 eV wider."]}, "run_times": {"this_property": ["HSE06 single point with band energies, 2 runs (20 atoms, 24 k-points, bands at 7 k-points, spin-polarised): 6.3 to 11 min each on 16 vCPUs (Intel Xeon).", "PBEsol+U single point, 2 runs (20 atoms, 8 k-points, spin-polarised): 23 to 30 s each on 4 vCPUs (Intel Xeon).", "PBEsol+U search for the lowest filling of the orbitals (20 atoms, 8 k-points, spin-polarised, light settings): 2.8 min on 4 vCPUs (Intel Xeon).", "r²SCAN single point with independent-particle optics, 2 runs (20 atoms, 120 k-points, spin-polarised): 36 s (1 k-point for the optics, 75 empty bands) and 15 min (115 empty bands, k·p interpolation between the k-points) on 16 vCPUs.", "Together these used 8.9 vCPU-hours."]}}